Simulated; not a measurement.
{"formula": "SrNiN3", "space_group": "C2/m", "property": "spin–orbit splittings at the band edges", "method": {"name": "r²SCAN with spin–orbit coupling", "program": "dft", "known_error": "In our tests on 11 semiconductors with no atom heavier than tellurium, r²SCAN's split-off energies were typically 5% under the measured ones (in Carrier and Wei, arXiv:cond-mat/0403409), while its gaps are usually too narrow, and its spin splittings have had only one test against measurement (Sakano et al., arXiv:1205.3005)."}, "notes": ["The bands, and so the gap, were made self-consistent with spin–orbit coupling, with no atom moved.", "The crystal has an inversion, which with time reversal keeps every level twofold, so no band's spins are split.", "Coordinates of k are in the reciprocal axes of the conventional cell."], "values": {"r²SCAN_gap_without_the_coupling_eV": 0.52, "r²SCAN_gap_with_the_coupling_eV": 0.52, "valence_top_at": "near k = (1.06, 0, −0.22)", "conduction_bottom_at": "Γ", "valence_spin_splitting_meV": 0, "valence_spin_splitting_coefficient_α_eV_Å": 0, "conduction_spin_splitting_meV": 0, "conduction_spin_splitting_coefficient_α_eV_Å": 0}, "structure": {"cell": {"a": 11.387, "b": 4.079, "c": 7.509, "beta": 103.59}, "sites": [["Sr", "4i", 0.1753, 0, 0.3049], ["Ni", "4i", 0.4617, 0, 0.3515], ["N", "4i", 0.3531, 0, 0.9717], ["N", "4i", 0.375, 0, 0.5314], ["N", "4i", 0.3955, 0, 0.1268]], "relaxed_in": "r²SCAN", "starting_structure": "a calculated one from the Alexandria database"}, "ground_state": {"method": "r²SCAN", "program": "dft", "energy_above_hull_meV_per_atom": 58, "magnetic_order": "none"}, "notes_on_the_results": {"notes": ["Without the coupling, neither edge is a threefold level that lies clear of the other bands, so no split-off energy is given.", "The remaining notes are on the crystal's structure and ground state.", "At its size, the gap in r²SCAN is typically 20 to 40% too narrow, by our tests, and can be under half the real one."]}, "run_times": {"this_property": ["r²SCAN+SOC single point with band energies (10 atoms, 108 k-points, with a search for the band edges over many further k-points): 12 s on 16 vCPUs (AMD EPYC)."]}}